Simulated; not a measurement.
{"step": "cyclo[C(CHC)CCHCHCH]* + O* → cyclo[C(CHC)CCCHCH]* + OH*", "face": "Ru(0001)", "about": "Part of a network of reactions for the thermal atomic layer deposition of Ru on itself. The slab was cut from the crystal at rev-vdW-DF2's lattice (a = 2.711, c = 4.276 Å), and is 6.4 Å thick, with its lowest 50% of atoms held. In rev-vdW-DF2's tests of this slab with Cl, CO and an adatom, a finer k-mesh than the energies' moved an energy of adsorption by up to 0.01 eV (0.5%), a wider cell (where the site was the same) by 0.01 eV (0.6%), and more held layers by 0.07 eV (3.3%), where the percentages are of those energies' mean size.", "method": "Plane-wave PAW DFT in our DFT code. rev-vdW-DF2 made the structures and vibrations, from starts that learned potentials proposed, and r²SCAN+rVV10, optB88-vdW and RPBE are single points on those structures. optB88-vdW is close kin to rev-vdW-DF2, so their agreement shows little, and RPBE has no dispersion, so it binds large fragments too weakly. A star marks what is adsorbed. Each fragment is alone in its cell on a clean face, where a film that grows is crowded and rough. Energies are electronic, with no zero-point energy unless they say so. The slab is Ru64, with its lowest 32 atoms held, in a cell of 1.02 nm² by 25 Å, with a dipole correction. Its k-mesh is 2×2 shifted for structures and 3×3 shifted for energies, which are extrapolated from a Gaussian smearing of 0.2 eV. Each energy had a search for lower electronic states. rev-vdW-DF2's also tested for a magnet, and the other methods have spin only where it found one. Wavenumbers are with the slab held still, so by the reduced mass the stretch of a bond to one of its atoms is too low, by up to about half where that atom is much the lighter. Reactants and products are each at their lowest found, and apart, from runs that aren't among those timed here. Atoms count as bonded within 1.22 times the sum of their covalent radii plus 0.1 Å, and hollows of different stacking aren't told apart.", "search": "The learned potential PET-MAD began 18 scans and 40 guesses with the bonds half made, and refined the lowest, which it also tried at 24 other places. Another learned potential climbed from 32 copies of the lowest tops. DFT tried 4 of the lowest paths, and a lower one may exist. Moves between sites and conformers are taken to be faster than the step. One calculator jumped between all these structures, which is the likely cause of any warning on its trajectory's energy.", "known_errors": ["Against 15 barriers of small molecules on Ru, Rh, Ir and NiAl, derived from measurements (three are those of functionals that match molecular beams, one of them RPBE), the mean absolute error was 0.41 eV (46% of the mean size) in rev-vdW-DF2, 0.50 (55%) in r²SCAN+rVV10, 0.35 (39%) in optB88-vdW and 0.16 (18%) in RPBE. On average rev-vdW-DF2 put the 7 from the gas 0.56 eV (77%) too low, the 5 splittings on the surface 0.29 eV (31%) too low and the 3 recombinations 0.28 eV (22%) too high. In rev-vdW-DF2, 29 differences between them of over 0.2 eV (0.87 on average) were 58% off, and 86% had the right sign. So rev-vdW-DF2 missed our pass mark (0.2 eV and 25%, with differences under 50% off and 85% right in sign). RPBE met it. Trends between faces are barely tested. No measured case had a halogen, a precursor or a large ligand, or was on Mo or a silicide.", "A random 162 steps were searched again on PET-MAD alone, about three times as hard and from another seed. In rev-vdW-DF2 its top was over 0.1 eV lower (about 14% of a typical barrier) in 24, and that much higher in 11. Only 10 of the lower ones were converged saddles that lead to the products, and those were at most 0.5 eV lower.", "As a test of the program alone, VASP made r²SCAN+rVV10 single points on the same structures for 1099 steps of smaller fragments without spin. Its barriers differed from our DFT code's by a mean 0.004 eV (0.6% of their mean size), and by at most 0.03."], "outcome": "The top is a saddle that was converged on DFT's forces, with a negative curvature along its mode. DFT relaxations from its two sides gave the structures before and after it. Those could stop at 0.05 eV/Å, so either may be a shelf and no true minimum.", "top_above_the_reactants_eV": {"rev-vdW-DF2": 1.7, "r²SCAN+rVV10": 1.75, "optB88-vdW": 1.73, "RPBE": 1.68, "range": "0.07 eV, 4% of their mean size (0.05 eV without RPBE)"}, "reaction_energy_eV": {"rev-vdW-DF2": 0.76, "r²SCAN+rVV10": 0.7, "optB88-vdW": 0.79, "RPBE": 0.73, "range": "0.09 eV, 12% of their mean size (0.09 eV without RPBE)", "signs": "agree"}, "rates": {"about": "By transition-state theory, at kT/h over the highest in free energy of the top and the two sides, with no tunnelling, diffusion or count of equivalent paths. Where two fragments meet, a constant is per site, and is to be multiplied by both coverages. The adsorbate's atoms vibrate harmonically on a rigid slab, with imaginary modes and those under 50 cm⁻¹ raised to that, which understates the entropy of what is loosely bound.", "°C": [200, 300, 400], "forward": {"rev-vdW-DF2_zero_point_change_to_the_top_eV": -0.11, "rev-vdW-DF2_prefactor_over_the_top_at_300_°C_per_s": "5.7e+12", "log10_rate_constant_per_s": {"rev-vdW-DF2": [-4.2, -1.2, 0.9], "r²SCAN+rVV10": [-4.7, -1.7, 0.5], "optB88-vdW": [-4.5, -1.5, 0.7], "RPBE": [-3.9, -1.0, 1.1], "range": [0.8, 0.7, 0.6], "range_without_RPBE": [0.5, 0.5, 0.4]}}, "backward": {"rev-vdW-DF2_zero_point_change_to_the_top_eV": -0.12, "rev-vdW-DF2_prefactor_over_the_top_at_300_°C_per_s": "4.7e+12", "log10_rate_constant_per_s": {"rev-vdW-DF2": [3.9, 5.5, 6.5], "r²SCAN+rVV10": [2.7, 4.5, 5.7], "optB88-vdW": [3.8, 5.4, 6.5], "RPBE": [3.9, 5.4, 6.5], "range": [1.2, 1.0, 0.8], "range_without_RPBE": [1.2, 1.0, 0.8]}}}, "in_rev-vdW-DF2": {"apart": {"cyclo[C(CHC)CCHCHCH]*": "C to 3 Ru (×2); C to 1 Ru (×5)", "O*": "O to 3 Ru", "cyclo[C(CHC)CCCHCH]*": "C to 3 Ru; C to 1 Ru (×4); C to 2 Ru (×2)", "OH*": "O to 3 Ru"}, "along_the_path": {"before": {"eV_against_the_top_on_the_structures_mesh": -1.01, "parting_C6–H7_Å": 1.1, "forming_H7–O12_Å": 2.23, "bonded": "C to 3 Ru; C to 1 Ru (×5); C to 2 Ru; O to 3 Ru"}, "top": {"eV_against_the_top_on_the_structures_mesh": 0.0, "parting_C6–H7_Å": 1.47, "forming_H7–O12_Å": 1.21, "bonded": "C to 3 Ru; C to 1 Ru (×4); C to 2 Ru (×2); O to 3 Ru"}, "after": {"eV_against_the_top_on_the_structures_mesh": -0.66, "parting_C6–H7_Å": 2.48, "forming_H7–O12_Å": 0.98, "bonded": "C to 3 Ru; C to 1 Ru (×4); C to 2 Ru (×2); O to 2 Ru"}}, "at_the_top": {"bonds_to_the_slab_Å": {"C1–Ru(s)": [1.99, 2.03, 2.11], "C2–Ru(s)": [2.17], "C4–Ru(s)": [2.26], "C5–Ru(s)": [2.04, 2.23], "C6–Ru(s)": [2.22, 2.3], "C8–Ru(s)": [2.26], "C10–Ru(s)": [2.25], "O12–Ru(s)": [2.07, 2.15, 2.22]}, "own_bonds_Å": {"C1–C2": 1.43, "C2–C4": 1.47, "C4–C5": 1.47, "C5–C6": 1.45, "C6–C8": 1.45, "C4–C10": 1.44, "C8–C10": 1.44, "H7–O12": 1.21}, "bader_charge_e": -1.75, "bader_charges_e": {"C1": -0.49, "C2": -0.09, "C4": -0.07, "C5": -0.27, "C6": -0.33, "C8": -0.12, "C10": -0.1, "O12": -0.95}, "work_function_eV": {"clean": 5.3, "with_it": 4.69}, "d_band_centre_of_the_bonded_atoms_when_clean_eV": -1.46, "largest_move_of_a_slab_atom_Å": 0.37, "wavenumbers_cm-1": "1494i 176 196 241 282 298 337 372 410 421 466 477 503 540 583 609 698 768 798 819 862 919 1004 1031 1076 1129 1159 1175 1227 1271 1292 1343 1373 3043 3052 3124", "structure_Å": "C1 0.00 0.00 1.28; C2 0.16 1.18 2.08; H3 -0.64 1.57 2.72; C4 1.52 1.72 2.21; C5 1.93 3.06 1.77; C6 3.37 3.15 1.93; H7 3.85 4.54 1.99; C8 3.85 1.85 2.35; H9 4.88 1.58 2.60; C10 2.72 0.98 2.52; H11 2.75 -0.05 2.89; O12 4.04 5.64 1.54; Ru(s) 1.42 -0.78 0.07; Ru(s) -0.01 1.65 -0.03; Ru(s) -1.41 -0.73 0.08; Ru(s) 2.80 1.58 0.36; Ru(s) 1.32 3.99 0.07; Ru(s) 4.13 4.01 0.03; Ru(s) 2.74 6.34 0.07; Ru(s) 5.42 6.25 0.01"}}, "run_times": ["a search for a fragment's poses with the learned potential PET-MAD (75 atoms): 387 s on 16 vCPUs (AMD EPYC).", "a search for a step's saddles with the learned potential PET-MAD (76 atoms): 1,214 s on 16 vCPUs (AMD EPYC).", "rev-vdW-DF2 search for a saddle and its ends in our DFT code, with the learned potential PET-MAD choosing the steps, 2 runs (76 atoms): 329 to 755 s each on 16 vCPUs (AMD EPYC).", "rev-vdW-DF2 relaxation of a slab in our DFT code (64 atoms): 29 s on 16 vCPUs (AMD EPYC).", "rev-vdW-DF2 single point on a slab in our DFT code, with a search for lower electronic states, 3 runs (64 to 76 atoms): 18 to 319 s each on 16 vCPUs (AMD EPYC).", "r²SCAN+rVV10 single point on a slab in our DFT code, with a search for lower electronic states, 2 runs (64 to 76 atoms): 115 to 134 s each on 16 vCPUs (AMD EPYC).", "optB88-vdW single point on a slab in our DFT code, with a search for lower electronic states, 2 runs (64 to 76 atoms): 35 to 57 s each on 16 vCPUs (AMD EPYC).", "RPBE single point on a slab in our DFT code, with a search for lower electronic states, 2 runs (64 to 76 atoms): 31 to 42 s each on 16 vCPUs (AMD EPYC).", "searches for saddles and their ends with a learned potential, and not DFT (76 atoms): 14 s on one shared H100.", "rev-vdW-DF2 force constants of an adsorbate by finite differences in our DFT code, 2 runs (76 atoms): 471 to 565 s each on 16 vCPUs (AMD EPYC)."]}